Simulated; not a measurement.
{"formula": "Y2Ni4GeP3", "space_group": "P4mm", "property": "plasma frequency and Fermi velocity", "method": {"name": "r²SCAN", "program": "The DFT code and BoltzTraP2 26.3.1", "known_error": "In our tests on 28 metals, its plasma frequencies missed the measured ones by 13% in the median and were mostly too high, most of all in the magnets Fe and FeSn, at 1.7 and 2.6 times the measured."}, "notes": ["BoltzTraP2 interpolated the bands from 355 irreducible k-points. The sums over the Fermi surface are at 300 K, without spin–orbit coupling. The plasma frequency is Drude's, unscreened. All electrons are taken to have one mean free path λ, which isn't calculated. Correlations that make electrons heavier are left out."], "structure": {"cell": {"a": 3.893, "c": 9.498}, "sites": [["Y", "1a", 0, 0, 0], ["Y", "1b", 0.5, 0.5, 0.4895], ["Ni", "2c", 0.5, 0, 0.2416], ["Ni", "2c", 0.5, 0, 0.7587], ["Ge", "1a", 0, 0, 0.6212], ["P", "1a", 0, 0, 0.3662], ["P", "1b", 0.5, 0.5, 0.1205], ["P", "1b", 0.5, 0.5, 0.8736]], "relaxed_in": "r²SCAN", "starting_structure": "a calculated one, made by putting other elements into a structure from the Materials Project or the Crystallography Open Database and relaxing it with the learned potential PET-OMat"}, "values": {"plasma_frequency_eV": 4.26, "rms_fermi_velocity_1e5_m_per_s": 5.33, "resistivity_times_mean_free_path_1e-16_ohm_m2": 14.8, "lowest_plasma_frequency_eV": 4.07, "highest_plasma_frequency_eV": 4.61, "resistivity_times_mean_free_path_along_best_axis_1e-16_ohm_m2": 13.8, "resistivity_times_mean_free_path_along_worst_axis_1e-16_ohm_m2": 15.3}, "ground_state": {"method": "r²SCAN", "program": "dft", "energy_above_hull_meV_per_atom": 20, "magnetic_order": "none"}, "notes_on_the_results": {"notes": ["The plasma frequency is 4.07 eV in the ab plane and 4.61 along c, with a root mean square of 4.26. On their own k-mesh, these sums have 0.35 states per eV and atom at the Fermi level.", "The resistivity times λ is 15.3 × 10⁻¹⁶ Ω m² in the ab plane and 13.8 along c, with a harmonic mean of 14.8."]}, "run_times": {"this_property": ["r²SCAN single point with band energies (10 atoms, 294 k-points, bands at 60 k-points): 20 s on 4 vCPUs (AMD EPYC).", "r²SCAN single point with band energies, 4 runs (10 atoms, 294 k-points): from 7 s (bands at 147 k-points) to 22 s (bands at 320 k-points) on 16 vCPUs (AMD EPYC), summing to 62 s.", "BoltzTraP2, band interpolation and Boltzmann transport, 3 runs (10 atoms): from 5 s (4 bands, 60 irreducible k-points) to 5 s (5 bands, 355 irreducible k-points) on 4 vCPUs (AMD EPYC), summing to 15 s.", "Together these used 19 vCPU-minutes."]}}